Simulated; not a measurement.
{"formula": "Sr2MgTeO6", "space_group": "C2/m", "property": "point defect", "of": {"defect": "Sb on Te's site"}, "method": {"name": "HSE06 supercell at one k-point, with the atoms held where r²SCAN left them after a search in PBEsol, and corrected for its size", "program": "VASP 6.6.1, with our DFT code for the band gap and the permittivities, and pydefect 0.10.1 for the correction", "known_error": "Only two deep acceptors' levels were checked, which were 0.06 and 0.13 eV deeper than measured; it binds localised holes less deeply than our study in r²SCAN, by up to 2 eV in the widest gaps."}, "notes": ["Charges from +1 to −1 were calculated, in a supercell of 60 atoms whose images lie 9.7 Å apart. There, at one mean-value k-point, away from Γ, VASP relaxed ten defect structures with PBEsol, and then, with r²SCAN, the best at each charge that the defect held. A relaxation stops, often at its first step in the second functional, once it is predicted to gain under 4 meV more in the first or 8 meV in the second, and that gain is counted. One that runs out of steps may have up to 50 meV left. The size correction (after Kumagai and Oba) uses a static permittivity of 12.9 to 15.8 by axis.", "VASP then ran HSE06 on three of the defect's structures and on the perfect cell, with the atoms held. Those are the states that were stable in r²SCAN or might become so, and the hybrid hasn't tested any other charge. The valence-band top is the perfect cell's highest level, moved by r²SCAN's step from its k-point to the true top, and the gap of 4.6 eV is HSE06's by our DFT code. These values leave out spin–orbit coupling, which hardly changes the ground state's gap.", "This Sb has no valence electron left to give once the defect's charge is −1, so at +1 the further holes are on the host's atoms. Only the nearest neighbours are listed, so longer bonds may be left out.", "The remaining notes are on the crystal's structure and ground state.", "The gap in r²SCAN is typically 20 to 30% too narrow, by our tests."], "caution": "Some of these results are doubtful; see the notes after them.", "structure": {"cell": {"a": 9.694, "b": 5.596, "c": 5.63, "beta": 125.43}, "sites": [["Sr", "4i", 0.2499, 0, 0.7481], ["Mg", "2a", 0, 0, 0], ["Te", "2d", 0, 0.5, 0.5], ["O", "4i", 0.2594, 0, 0.2133], ["O", "8j", 0.024, 0.2584, 0.2842]], "relaxed_in": "r²SCAN", "starting_structure": "a calculated one from the Materials Project"}, "values": {"host_band_gap_eV": 4.58, "stable_charges": null, "transition_levels": [{"charges": "+1/0", "above_valence_band_eV": null, "below_conduction_band_eV": null}, {"charges": "0/-1", "above_valence_band_eV": null, "below_conduction_band_eV": null}]}, "ground_state": {"method": "r²SCAN", "program": "our DFT code", "energy_above_hull_meV_per_atom": 0, "magnetic_order": "none"}, "notes_on_the_results": {"notes": ["As the Fermi level rises through the gap, the defect's charge seems to go from +1 to 0, then −1. (+1/0) isn't settled: at a charge of 0, the study in r²SCAN, with self-interaction taken out, traps its hole, and the hybrid binds it less than that study does, and by under 0.6 eV if at all, on a structure from that study. The charge of +1 may not be stable at all, since the state at a charge of 0 may lie lower. (0/−1) isn't settled: at a charge of 0, the study in r²SCAN, with self-interaction taken out, traps its hole, and the hybrid binds it less than that study does, and by under 0.6 eV if at all, on a structure from that study. Whatever that state's energy, the charges +1 and −1 cross 0.47 eV above the valence-band top and 4.11 eV below the conduction-band bottom, so the acceptor level is at least that deep.", "Counting from the valence-band top, the study from r²SCAN's energies, in the same gap, has (0/−1) at 1.15 eV. That study's energy at a charge of 0 isn't plain r²SCAN's, whose self-interaction tends to spread a carrier. The trapped hole's energy is taken from its orbital, as calculated in the same structure without that carrier.", "At a charge of −1, it has 6 O at 1.97 Å, where Te had 6 O at 1.92 Å. At a charge of +1, it has 6 O at 1.89 to 2.10 Å, where Te had 6 O at 1.92 Å, and one O atom has moved 0.9 Å off its site, and two O have formed a bond of 1.56 Å.", "With self-interaction taken out, the study in r²SCAN traps a hole 1.15 eV from the valence-band top, at a charge of 0. Methods can differ by half an eV or more on such a carrier, even on one structure.", "These further numbers aren't settled. A state at a charge of 0 isn't counted, since a carrier is bound less than in r²SCAN with its self-interaction taken out. If it is counted, then by HSE06's own states, at +1, 0 and −1, (+1/0) lies 0.34 eV above the valence-band top, and (0/−1) lies 0.60 eV above the valence-band top.", "No starting structure put a second hole into the first one's distortion, so a state with two may lie lower than any here, which would deepen its level or add one.", "HSE06 often makes so wide a gap too narrow, by a few tenths of an eV or, in the widest, by over 2 eV, so levels may lie further from one edge or both than is given, and one just inside the true gap may be missed."]}, "run_times": {"this_property": ["Our DFT code, r²SCAN single point (10 atoms, 4×4×4 k-mesh): 4 s on 4 vCPUs (Intel Xeon 6975P-C).", "Our DFT code, HSE06 single point with band energies (10 atoms, 48 k-points, bands at 2 k-points): 35 s on 16 vCPUs (AMD EPYC).", "Our DFT code, r²SCAN single point with band energies (10 atoms, 162 k-points, bands at 4 k-points): 7 s on 4 vCPUs (AMD EPYC).", "Our DFT code, r²SCAN DFPT Γ-point phonons, permittivity and Born charges with their ground state (10 atoms, 4×4×4 k-mesh, further k-points of its own for the field's response): 88 s on 4 vCPUs (Intel Xeon Platinum 8488C).", "pydefect, finite-size charge corrections, 15 runs: 2 to 4 s each on 4 vCPUs, summing to 39 s.", "Its runs, timed or not, include those on the perfect crystal, and the semilocal search for the defect's structures."]}}